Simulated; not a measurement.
{"formula": "Al2AsP", "space_group": "P-4m2", "property": "Seebeck coefficient against doping and temperature", "of": {"carriers": "electrons"}, "method": {"name": "Boltzmann equation at a constant relaxation time, on r²SCAN's bands with spin–orbit coupling", "program": "The DFT code and BoltzTraP2 26.3.1", "known_error": "In our only tests with gaps over 1 eV in r²SCAN, on three oxides and TiCoSb, whose gaps reach 2.2 eV, it fell short of all 14 measured coefficients, typically by a third."}, "notes": ["BoltzTraP2 interpolated the bands from 273 k-points that symmetry leaves distinct, and misses further points near the edges by about 1 meV.", "Each mass is that of one parabolic band with as many electrons and the same conductivity or Seebeck coefficient.", "The values without an axis are for grains of all orientations side by side.", "While one sign of carrier conducts, the coefficient depends on how the relaxation time changes with energy, and not on its length. The second set of values has scattering in proportion to the density of states, which in doped crystals missed measurements by more, nearly always falling short, and sometimes had the wrong sign.", "Doping only moves the Fermi level in the static crystal's bands, which is crude at 10²¹ per cm³. Phonon drag and polarons are left out, and whether the crystal can be so doped or so heated isn't calculated.", "The remaining notes are on the crystal's structure and ground state.", "The gap in r²SCAN is typically 20 to 30% too narrow, by our tests."], "caution": "Some of these results are doubtful; see the notes after them.", "values": {"net_doping_per_cm3": [1e+18, 1e+19, 1e+20, 1e+21], "seebeck_coefficient_microvolt_per_K": {"300 K": [-345, -162, -56, null], "600 K": [-445, -254, -113, null], "900 K": [-517, -324, -163, null]}, "seebeck_coefficient_with_scattering_by_density_of_states_microvolt_per_K": {"300 K": [-293, -119, -11, null], "600 K": [-381, -190, -43, null], "900 K": [-435, -241, -77, null]}, "seebeck_coefficient_by_axis_microvolt_per_K": {"a": {"300 K": [-345, -162, -60, null], "600 K": [-448, -257, -120, null], "900 K": [-525, -332, -173, null]}, "c": {"300 K": [-345, -162, -51, null], "600 K": [-441, -249, -102, null], "900 K": [-507, -313, -149, null]}}, "conductivity_over_relaxation_time_1e18_per_ohm_m_s": {"300 K": [0.088, 0.86, 7.5, null], "600 K": [0.082, 0.81, 7.3, null], "900 K": [0.077, 0.77, 7.1, null]}, "conductivity_over_relaxation_time_by_axis_1e18_per_ohm_m_s": {"a": {"300 K": [0.073, 0.72, 6.3, null], "600 K": [0.069, 0.68, 6.4, null], "900 K": [0.066, 0.66, 6.4, null]}, "c": {"300 K": [0.12, 1.2, 9.8, null], "600 K": [0.11, 1.1, 9.2, null], "900 K": [0.099, 0.98, 8.7, null]}}, "undoped_seebeck_coefficient_microvolt_per_K": {"900 K": -253}, "undoped_seebeck_coefficient_with_scattering_by_density_of_states_microvolt_per_K": {"900 K": -802}, "undoped_seebeck_coefficient_by_axis_microvolt_per_K": {"a": {"900 K": -166}, "c": {"900 K": -390}}, "undoped_conductivity_over_relaxation_time_1e18_per_ohm_m_s": {"900 K": 0.00045}, "undoped_conductivity_over_relaxation_time_by_axis_1e18_per_ohm_m_s": {"a": {"900 K": 0.00042}, "c": {"900 K": 0.00053}}, "undoped_carriers_of_each_sign_per_cm3": {"900 K": 3900000000000000.0}, "fermi_level_above_the_conduction_band_bottom_eV": {"300 K": [-0.04, 0.04, 0.22, null], "600 K": [-0.14, 0.0, 0.2, null], "900 K": [-0.26, -0.07, 0.17, null]}, "conductivity_mass_in_electron_masses": {"300 K": [0.32, 0.33, 0.38, null], "600 K": [0.34, 0.35, 0.38, null], "900 K": [0.36, 0.37, 0.4, null]}, "seebeck_mass_in_electron_masses": {"300 K": [0.31, 0.32, 0.41, null], "600 K": [0.34, 0.35, 0.45, null], "900 K": [0.4, 0.41, 0.5, null]}, "highest_power_factor_over_relaxation_time_1e10_W_per_m_K2_s": {"300 K": 3.4, "600 K": 14, "900 K": 30}, "doping_at_that_power_factor_per_cm3": {"300 K": 6e+20, "600 K": 6e+20, "900 K": 7e+20}, "seebeck_coefficient_at_that_power_factor_microvolt_per_K": {"300 K": -30, "600 K": -60, "900 K": -86}, "with_a_coefficient_of_at_least_100_microvolt_per_K": {"highest_power_factor_over_relaxation_time_1e10_W_per_m_K2_s": {"300 K": 2.3, "600 K": 10, "900 K": 27}, "doping_at_that_power_factor_per_cm3": {"300 K": 2e+19, "600 K": 1e+20, "900 K": 4e+20}, "seebeck_coefficient_at_that_power_factor_microvolt_per_K": {"300 K": -134, "600 K": -101, "900 K": -101}}, "gap_of_these_bands_eV": 1.53}, "structure": {"cell": {"a": 3.943, "c": 5.578}, "sites": [["Al", "2g", 0, 0.5, 0.2581], ["As", "1a", 0, 0, 0], ["P", "1c", 0.5, 0.5, 0.5]], "relaxed_in": "r²SCAN", "starting_structure": "a calculated one, made by putting other elements into a structure from the Materials Project or the Crystallography Open Database and relaxing it with the learned potential PET-OMat"}, "ground_state": {"method": "r²SCAN", "program": "dft", "energy_above_hull_meV_per_atom": 7, "magnetic_order": "none"}, "notes_on_the_results": {"notes": ["The bands have a gap of 1.53 eV, against a gap of 1.59 eV without spin–orbit coupling.", "Within 0.3 eV of their bottom, the conduction bands have minima at M (one valley) and at Γ (one valley, 0.23 eV higher). Valleys with a barrier of under 15 meV between them count as one.", "The undoped values hang on the gap, and the coefficient above all on the assumption that electrons and holes have the same relaxation time. At 900 K they hold only for a perfect crystal, since a real one's defects can outnumber so few carriers. At 900 K the coefficient can be tens of μV/K off, since the sums count no state over 18 kT from the Fermi level. At 300 and 600 K the gap is too wide for the sums to give them.", "A null Seebeck coefficient at one doping is where the Fermi level would lie over 0.5 eV beyond the gap, which wasn't calculated.", "The highest power factor is sought among the dopings of 10¹⁷ to 10²¹ per cm³ that give the coefficient the carriers' own sign, and leave the Fermi level within 0.5 eV of the gap. At 300, 600 and 900 K it is still rising at one of those limits. At 300, 600 and 900 K its coefficient is under 100 μV/K in size, so the carriers' own conduction of heat would leave a poor thermoelectric."]}, "run_times": {"this_property": ["r²SCAN+SOC single point with band energies (4 atoms, 96 k-points, bands at 60 k-points): 11 s on 4 vCPUs (AMD EPYC).", "r²SCAN+SOC single point with band energies, 2 runs (4 atoms, 96 k-points): 7 s (bands at 121 k-points) and 8 s (bands at 128 k-points) on 16 vCPUs (AMD EPYC).", "BoltzTraP2, band interpolation and Boltzmann transport (4 atoms, 14 bands, 273 irreducible k-points): 8 s on 4 vCPUs (AMD EPYC).", "BoltzTraP2, band interpolation and search for valleys (4 atoms, 14 bands, 273 irreducible k-points): 5 s on 4 vCPUs (AMD EPYC).", "Together these used 5.6 vCPU-minutes."]}}